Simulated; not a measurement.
{"formula": "Sr2NH", "space_group": "R-3m", "property": "lattice thermal conductivity", "of": {"temperature_K": 600}, "method": {"name": "the phonons' Boltzmann equation with three-phonon, four-phonon and isotope scattering, and wave-like tunnelling between branches, on forces from r²SCAN", "program": "The DFT code, phono3py 4.13 and FourPhonon 1.3, with our own scripts for the force constants", "known_error": "In our tests near 300 K, some in PBEsol, crystals that were too anharmonic for this method or had imaginary modes came out at 0.3 to 4 times the measured value."}, "notes": ["The crystal is taken as perfectly ordered, and any mixing of its elements on one kind of site, as in a solid solution, would usually lower the conductivity, and greatly if their masses differ widely.", "Wavevectors q are in the reciprocal axes of the conventional cell.", "The remaining notes are on the crystal's structure and ground state.", "The gap in r²SCAN is typically 20 to 30% too narrow, by our tests."], "caution": "Some of these results are doubtful; see the notes after them.", "structure": {"cell": {"a": 3.806, "c": 18.932}, "sites": [["Sr", "6c", 0, 0, 0.2615], ["N", "3a", 0, 0, 0], ["H", "3b", 0, 0, 0.5]], "relaxed_in": "r²SCAN", "starting_structure": "a calculated one from the Materials Project"}, "values": {"conductivity_W_per_m_K": null}, "ground_state": {"method": "r²SCAN", "program": "dft", "energy_above_hull_meV_per_atom": 0, "magnetic_order": "none"}, "notes_on_the_results": {"notes": ["The conductivity isn't settled, since at 600 K the calculated widths of its phonons are on average 9.7% of their frequencies, and we trust this perturbation theory only up to 8%. The fitted force constants give no imaginary phonon.", "The solution itself came to 3.16 W/(m K), as a mean over directions. That and the figures below may be far off, and count as no values. In our tests, crystals that were too anharmonic mostly came out at 0.4 to 0.9 times their measured conductivities, but CuI at 4 times. The force constants were fitted to the forces in 108 randomly displaced supercells, with Born charges found by perturbation theory with r²SCAN.", "By direction, the solution came to 3.87 W/(m K) in the plane of a and b, and 1.74 along c.", "The heat capacity is 1.97 MJ/(m³ K). In displacements as large as classical thermal motion's, the cubic forces are 24% of the harmonic ones. The strongest bonds set that figure, which says little of a loosely held atom. Over all the modes, most of which carry little heat, the phonons' widths are on average 9.7% of their frequencies. Four-phonon collisions make 13% of the scattering of those that carry the heat.", "Half of the heat is carried by phonons below 62 cm⁻¹, and nine tenths below 144, in a spectrum that reaches 845 and whose widest gap runs from 202 to 252. Half is carried by free paths of over 13 nm, in modes that hold 1.8% of the heat capacity. Half is carried by phonons that are faster than 2.5 km/s, and half by those that live longer than 4.8 ps. These medians follow whichever modes still carry the heat, so more scattering can raise them. Those figures are of the mean over directions. In the worst one, half of the heat is carried by modes that hold 0.13% of the heat capacity, and the carriers' velocities have a median component that way of 2.0 km/s, and their lifetimes a median of 20 ps. In the best, those are 1.6%, 2.0 km/s and 3.8 ps.", "By frequency, in steps of 50 cm⁻¹ from zero, the shares of the heat are 40, 37, 14, 3, 0, 1 and 2%, with 3% above 350. By branch, counted from the lowest at each wavevector, the first 6 carry 25, 28, 29, 7, 4 and 1%, and the other 6 together 6%.", "These are the 8 modes with the largest shares of the heat on this mesh of 3,249 wavevectors, each with its number of equivalent wavevectors, its frequency, speed and lifetime, and their joint share: branch 3 at q = (1/19, 0, 0), ×6, 28 cm⁻¹, 5.2 km/s, 32 ps, 4.8%; branch 1 at q = (1/19, 0, 1/3), ×6, 22 cm⁻¹, 2.6 km/s, 72 ps, 2.7%; branch 3 at q = (0, 0, 1/3), ×2, 23 cm⁻¹, 3.9 km/s, 72 ps, 2.6%; branch 2 at q = (1/19, 0, 1/3), ×6, 22 cm⁻¹, 2.8 km/s, 54 ps, 2.3%; branch 2 at q = (1/19, 0, 0), ×6, 17 cm⁻¹, 3.1 km/s, 38 ps, 2.1%; branch 3 at q = (0, 1/19, 1/3), ×6, 34 cm⁻¹, 4.4 km/s, 20 ps, 2.1%; branch 2 at q = (0, 1/19, 1/3), ×6, 22 cm⁻¹, 2.7 km/s, 48 ps, 1.9%; branch 3 at q = (1/19, 1/19, 1/3), ×12, 51 cm⁻¹, 4.6 km/s, 7.5 ps, 1.3%. The modes nearest Γ also stand for the longer waves that the mesh misses, so their shares, and those of the lowest frequencies, depend on the mesh.", "It would be 15% higher without four-phonon scattering, the same with one isotope of each element, and 1% lower by relaxation times, which treat every collision as resisting the flow. Tunnelling between modes gives 8% of it, or 0.27 W/(m K), which is left out of the shares of the heat above. Our own correction for the longest sound waves, which phono3py's mesh samples poorly, gives 9% of the conductivity. In grains of 100 nm, whose walls scatter every phonon, it is 2.48 W/(m K), or 78% as much. That includes 0.27 W/(m K) of tunnelling, which was calculated again with the walls' scattering added to the modes' widths. Of the heat in those grains, tunnelling aside, half is carried below 76 cm⁻¹ and nine tenths below 171, and the lowest three branches carry 77%. With tunnelling, the conductivity within such a grain is 3.17 W/(m K) along a, 3.17 along b and 1.10 along c. Tunnelling isn't calculated again for the mean values without four-phonon scattering and with one isotope of each element, but is held at 0.27 W/(m K).", "By the fitted force constants, the lowest optical mode at Γ is 107 cm⁻¹, moving the atoms mostly perpendicular to c, with 100% of its kinetic energy on Sr; and the lowest mode of the waves that double the cell, at q = (0, 0, 3/2), is 41 cm⁻¹, moving the atoms mostly perpendicular to c, with 95% of its kinetic energy on Sr. A mode can be low because its atoms are heavy, so these shares needn't show which atom is held most loosely.", "At 600 K its phonons are strongly damped. Heat then also shifts their frequencies, which is left out, and can change the value by a third or more. Hydrogen's zero-point motion is large, and its effect on the force constants is left out. In our test, r²SCAN gave LiH 1.5 times its measured conductivity, and NaH 3 times a pressed pellet's.", "A separate calculation of its harmonic spectrum, by frozen waves, found no imaginary mode at its own wavevectors."]}, "run_times": {"this_property": ["Drawing of randomly displaced supercells: 1 s on 4 vCPUs (Intel Xeon).", "r²SCAN single point, 110 runs: from 5 s (16 atoms, 2×2×2 k-mesh) to 19 s (32 atoms, 12 k-points) on 4 vCPUs (AMD EPYC), summing to 19 min.", "r²SCAN single point, 2 runs (32 atoms, 18 k-points): 9 to 13 s each on 16 vCPUs (AMD EPYC).", "r²SCAN DFPT permittivity and Born charges with their ground state (4 atoms, 196 k-points, further k-points of its own for the field's response): 14 s on 4 vCPUs (AMD EPYC).", "phono3py and FourPhonon, phonon Boltzmann transport with three-phonon scattering and randomly sampled four-phonon processes, after a fit of force constants to given forces (4 atoms, 3,249 three-phonon q-points): 1.9 min on 16 vCPUs (AMD EPYC).", "Together these used 1.9 vCPU-hours."]}}